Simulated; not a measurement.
{"formula": "ScCo2RuC", "space_group": "P4/mmm", "property": "relaxed structure and formation energy", "method": {"name": "r²SCAN", "program": "dft", "known_error": "On magnetic metals in our tests, it missed measured formation enthalpies by 0.08 eV per atom and volumes by 2% on average. Its competing phases and elements may have used any of our builds. Put on one zero, their energies agreed within 0.13 meV per atom in nine of ten, but about one magnetic run in fifty ended in another state."}, "notes": ["A learned potential took the relaxation's first steps, and DFT finished it. No distortion of lower symmetry was looked for, except any that an order of spins or orbitals brings, so the crystal may be unstable against one.", "The hull is built from a list of measured and predicted phases of these elements, in the same method. Most of those were relaxed by a learned potential and then loosely by DFT, which in a few left the potential's cell as it was.", "In our tests the cohesive energies of 22 transition metals missed by 0.4 eV per atom on average, and a compound carries its elements' errors in proportion.", "The states at the Fermi level are averaged over about 0.1 eV.", "Our list of phases has no other structure of this formula, so none was compared.", "r²SCAN puts the magnetic metals Cr, Fe and Co too low in energy beside many of their compounds, so one that has been made can seem unstable, most of all where that element is among its competing phases. In our tests, the formation energies of CoSb, Co₂P, Zr₂Co, HfCo₂, FeGe, FeSi and Cr₃Si lay about 0.1 to 0.2 eV per atom above measured ones, but those of Pt's alloys with Cr or Fe (CrPt₃, FePt, FePt₃ and Fe₃Pt) lay about as far below.", "r²SCAN can give a metal moments that are too large, or that the real one lacks, and can choose the wrong order."], "values": {"formation_energy_eV_per_atom": -0.242, "energy_above_hull_meV_per_atom": 55, "cohesive_energy_eV_per_atom": 5.72, "band_gap_eV": 0.0, "states_at_fermi_level_per_eV_per_atom": 0.35, "unenhanced_sommerfeld_coefficient_mJ_per_K2_per_mol_of_atoms": 0.83, "density_g_per_cm3": 7.72, "volume_Å3_per_atom": 11.87, "magnetic_order": "antiferromagnetic", "kind_of_order_is_decided_in_this_method": true, "net_moment_μB_per_formula_unit": 0.0, "dimensions_of_bonding": 3, "is_polar": false, "nearest_neighbours_Å": {"Co–C": 1.92, "Ru–C": 2.01, "Sc–Ru": 2.71}, "neighbours": {"Sc": "4 Ru at 2.71 Å and 8 Co at 2.78 Å [cuboctahedron]", "Co": "2 C at 1.92 Å (180° apart), 4 Co at 2.71 Å, 4 Sc at 2.78 Å and 4 Ru at 2.78 Å", "Ru": "2 C at 2.01 Å (180° apart), 4 Sc at 2.71 Å and 8 Co at 2.78 Å", "C": "4 Co at 1.92 Å and 2 Ru at 2.01 Å [CCo₄Ru₂ octahedron]"}, "shortest_distances_of_other_pairs_Å": {"Sc–Sc": 3.84, "Ru–Ru": 3.84}, "lowest_mixture_of_other_formulas": [{"formula": "Co", "share_of_atoms": 0.4}, {"formula": "Sc3RuC4", "space_group": "C2/m", "share_of_atoms": 0.356, "formation_energy_eV_per_atom": -0.589, "structure_is_from": "the Materials Project"}, {"formula": "ScRu2", "space_group": "P6_3/mmc", "share_of_atoms": 0.133, "formation_energy_eV_per_atom": -0.404, "structure_is_from": "the Materials Project"}, {"formula": "ScRu3C", "space_group": "Pm-3m", "share_of_atoms": 0.111, "formation_energy_eV_per_atom": -0.305, "structure_is_from": "the Materials Project"}], "energy_above_that_mixture_meV_per_atom": 55}, "structure": {"cell": {"a": 3.838, "c": 4.029}, "sites": [["Sc", "1a", 0, 0, 0], ["Co", "2e", 0, 0.5, 0.5], ["Ru", "1c", 0.5, 0.5, 0], ["C", "1d", 0.5, 0.5, 0.5]], "relaxed_in": "r²SCAN", "before_relaxation": {"source": "a calculated one from the Open Quantum Materials Database", "space_group": "P4/mmm", "cell": {"a": 3.844, "c": 4.063}, "sites": [["Sc", "1a", 0, 0, 0], ["Co", "2e", 0, 0.5, 0.5], ["Ru", "1c", 0.5, 0.5, 0], ["C", "1d", 0.5, 0.5, 0.5]]}}, "notes_on_the_results": {"notes": ["The formation energy is relative to hcp Sc (ferromagnetic in r²SCAN, unlike the real metal; the moments lower that metal by about 40 meV per Sc atom), ferromagnetic fcc Co (lower in r²SCAN than its usual form), hcp Ru and graphite."]}, "run_times": {"relaxation_and_ground_state": ["The learned potential PET-OMat, first guess at the structure, which DFT may not use (5 atoms): 11 s on 4 vCPUs (AMD EPYC).", "r²SCAN single point, 12 runs: from 7 s (5 atoms, 150 k-points, spin-polarised) to 48 s (10 atoms, 726 k-points, spin-polarised) on 4 vCPUs (AMD EPYC), summing to 3.4 min.", "r²SCAN single point, 3 runs (spin-polarised): from 9 s (20 atoms, 192 k-points, light settings) to 19 s (10 atoms, 756 k-points) on 16 vCPUs, summing to 47 s.", "r²SCAN relaxation (5 atoms, 588 k-points, spin-polarised, 5 steps): 19 s on 4 vCPUs (AMD EPYC).", "r²SCAN relaxation, 2 runs (10 atoms, spin-polarised): 18 s (300 k-points, 5 steps) and 18 s (726 k-points, 4 steps) on 16 vCPUs (AMD EPYC).", "r²SCAN single point (5 atoms, 588 k-points, spin-polarised, light settings): 95 s on 4 vCPUs (AMD EPYC).", "r²SCAN single point with band energies (10 atoms, 726 k-points, bands at 186 k-points, spin-polarised): 18 s on 16 vCPUs (AMD EPYC).", "Together these used 49 vCPU-minutes."]}}